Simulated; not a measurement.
{"formula": "Fe", "space_group": "Im-3m", "property": "the elastic constants, and the bulk, shear and Young's moduli", "method": {"name": "small strains, starting from the crystal as relaxed in MS2", "program": "VASP 6.6.1", "run_in": "MS2", "as_run": ["VASP strained the relaxed crystal, in MS2."], "in_general": "The cell is strained slightly along each independent direction, its atoms are relaxed, and the elastic constants are read from the stresses, in the ground state's own method and magnetic order. The moduli are Hill's means for a dense polycrystal at 0 K. They say how a perfect crystal gives at first, and nothing of when it yields or breaks. Our DFT code, VASP or ABINIT gives the forces and stresses, and our own scripts fit the constants to them. Outside our DFT code they also relax the atoms, and they correct VASP's stress for its cutoff."}, "notes": ["VASP strained the relaxed crystal, in MS2."], "caution": "Some of these results are doubtful; see the notes after them.", "values": {"bulk_modulus_in_GPa": null, "shear_modulus_in_GPa": null, "Young's_modulus_in_GPa": null}, "structure": {"cell": {"a": 2.789}, "sites": [["Fe", "2a", 0, 0, 0]], "relaxed_in": "MS2", "starting_structure": "a measured one from the Crystallography Open Database"}, "notes_on_the_results": {"notes": ["Stiffness: no reliable result. A strained cell lies 1.9 meV per atom lower than it would if its stress were linear in the strain, so the stresses give no reliable elastic constants. That can happen where a strain lets an open shell's orbitals or spins settle into another state, or where the crystal is near an instability.", "A linear fit to the stresses all the same gives, in GPa, C₁₁ = 345, C₁₂ = 182, C₄₄ = 143 (atoms relaxed under strains of about 2%). Hill's mean of those gives a bulk modulus of 236 GPa and a shear modulus of 114 GPa. These numbers may be far off, and don't count as results."]}, "run_times": {"this_calculation": ["The learned potential PET-OMat, finite-difference Hessian to precondition DFT's relaxation, 3 runs (1 atom): 1 s each on 4 vCPUs (Intel Xeon), summing to 3 s.", "VASP, MS2 relaxation in a fixed cell for the elastic constants, 2 runs (1 atom, 34×34×34 k-mesh, spin-polarised, 1 step): 9.9 to 11 min each on 32 vCPUs (Intel Xeon).", "VASP, MS2 relaxation in a fixed cell for the elastic constants (1 atom, 34×34×34 k-mesh, spin-polarised, 1 step): 2.5 min on 16 vCPUs (Intel Xeon).", "Together these used 12 vCPU-hours."]}}